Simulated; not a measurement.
{"material": "TiGa₃ on H-terminated diamond(001)", "family": "contacts to diamond", "design": {"semiconductor": "diamond", "face": "(001)", "contact": "TiGa3", "termination": "H"}, "name": "TiGa₃ on H-terminated diamond(001)", "semiconductor": "diamond", "semiconductor_face": "(001)", "contact": "TiGa3", "contact_structure": "relaxed from COD 1533859", "contact_space_group": "I4/mmm", "spin": "none, so any magnetic order is left out", "terminating_element": "H", "segregated_element": null, "method": "Periodic cells of alternating semiconductor and contact, each with two interfaces and its own orientation of the contact, which takes the strain. The learned potential PET-MAD chose each cell's endings and arrangement. Our DFT code then relaxed all but the semiconductor's middle in r²SCAN (PAW, 480 eV). A barrier joins r²SCAN's Fermi level to the bulk's HSE06 band edges through the electrostatic potential in that middle, with spin–orbit coupling in the valence edge. It and the interface energy are means of the cell's two interfaces. The interface energy is against the bulk semiconductor and the strained contact, whose strain energy is the learned potential's, at the chemical potentials given, which are in the middle of any range that is left free, and against the pure element for any added atoms. That with no reservoir has each cell at the potentials that favour it least, of those that the two crystals allow. A relaxation has settled once its forces are under 0.12 eV/Å and the next step promises under 0.03 eV, or once they are under 0.35 eV/Å and two steps have gained under 0.03 eV.", "check_against_measurements": {"summary": "This method failed its comparison with measurements on such contacts. Against published hole barriers of 38 contacts on bare or terminated diamond, it was 0.62 eV off (root mean square), and 0.31 eV too high on average. The difference between two contacts or terminations was 0.66 eV off, which ties with the 0.67 eV of predicting none. Compounds and interface energies are unchecked. That comparison came before terminated faces were made to keep their order, and a rerun of most of those cases was no better. The calculated gap is 5.30 eV, against a measured 5.47 (as quoted by Baumann and Nemanich, Journal of Applied Physics 83, 2072, 1998). So these values are this method's, and aren't known to be a real contact's.", "properties": {}}, "notes": ["with one cell, the barrier is that of the arrangement found, and another search could give a different one", "every interface is clean and at 0 K; the search lets the outer 3 to 4 Å of each crystal mix, which for a reactive metal can take up most or all of the contact, as that may be only 11 Å thick", "the search is short and can miss the lowest arrangement, and the barriers have no image lowering or band bending", "the k-mesh is shifted to leave out the zone's centre, so states at a band's very edge aren't sampled; a negative barrier means that the Fermi level lies in the band, and its size is rough", "VASP supplied the band edges' small steps from the k-mesh to the true extrema, and the spin–orbit shift", "each face has one terminating atom for each of its outer atoms, and the search favoured arrangements that keep that layer on it under the contact"], "caution": "Some of these results are doubtful; see the notes after them.", "electron_barrier_eV": 4.89, "hole_barrier_eV": 0.41, "hse06_band_gap_eV": 5.3, "interface_energy_J_per_m2": 1.47, "interface_energy_with_no_reservoir_J_per_m2": 1.47, "values_are": "means over the cells", "cells_without_a_result": 0, "barrier_standard_error_eV": 0.14, "barrier_standard_error_is": "from the 0.14 eV by which such a contact's cells usually scatter", "chemical_potentials_against_the_elements_eV": {"C": 0.0, "Ti": -0.8, "Ga": -0.27}, "cells": [{"contact_face": "(112)", "contact_strains_percent": [-1.5, -5.3], "area_angstrom2": 25.4, "formula": "C88H8Ga18Ti6", "electron_barrier_eV": 4.89, "hole_barrier_eV": 0.41, "interface_energy_J_per_m2": 1.47, "k_mesh": [6, 6, 1], "largest_force_eV_per_angstrom": 0.187, "relaxation_settled": true, "thickest_mixed_layer_angstrom": 0.0, "contact_atoms": 24, "contact_atoms_over_3.6_angstrom_from_the_semiconductors": 24, "structure_from_the_learned_potential": {"lattice_angstrom": [[5.035, 0.0, 0.0], [0.0, 5.035, 0.0], [0.674, 2.546, 38.554]], "species": ["Ga", "Ga", "Ga", "Ti", "Ti", "Ga", "Ga", "Ga", "H", "H", "H", "H", "C", "C", "C", "C", "C", "C", "C", "C", "C", "C", "C", "C", "C", "C", "C", "C", "C", "C", "C", "C", "C", "C", "C", "C", "C", "C", "C", "C", "C", "C", "C", "C", "C", "C", "C", "C", "C", "C", "C", "C", "C", "C", "C", "C", "C", "C", "C", "C", "C", "C", "C", "C", "C", "C", "C", "C", "C", "C", "C", "C", "C", "C", "C", "C", "C", "C", "C", "C", "C", "C", "C", "C", "C", "C", "C", "C", "C", "C", "C", "C", "C", "C", "C", "C", "C", "C", "C", "C", "H", "H", "H", "H", "Ga", "Ga", "Ga", "Ti", "Ti", "Ga", "Ga", "Ga", "Ga", "Ga", "Ga", "Ti", "Ga", "Ga", "Ga", "Ti"], "cartesian_positions_angstrom": [[4.824, 3.712, -16.268], [2.382, 2.443, -16.232], [2.383, 4.983, -16.233], [4.938, 1.194, -16.214], [1.204, 3.715, -14.095], [3.767, 2.485, -13.901], [3.767, 4.952, -13.898], [1.372, 1.197, -13.621], [2.532, 1.277, -10.72], [2.517, 3.74, -10.726], [5.028, 1.268, -10.726], [5.042, 3.765, -10.72], [5.04, 1.704, -9.722], [2.518, 3.315, -9.718], [2.523, 1.704, -9.715], [5.042, 3.322, -9.72], [3.781, 1.348, -8.91], [3.78, 3.677, -8.912], [1.262, 1.351, -8.903], [1.263, 3.676, -8.908], [1.265, -0.008, -8.095], [3.78, 5.032, -8.094], [3.779, 2.513, -7.917], [1.259, 2.514, -7.914], [2.522, 5.031, -7.17], [5.04, -0.007, -7.168], [2.519, 2.509, -7.065], [5.037, 2.513, -7.062], [2.52, 3.786, -6.226], [2.517, 1.234, -6.226], [5.035, 3.786, -6.225], [5.033, 1.238, -6.224], [1.26, 1.24, -5.34], [3.779, 3.787, -5.336], [1.257, 3.792, -5.341], [3.772, 1.235, -5.339], [1.26, 2.518, -4.458], [3.774, 2.508, -4.456], [1.259, 5.033, -4.442], [3.777, 5.03, -4.441], [2.518, 2.518, -3.561], [2.518, 0.0, -3.561], [0.0, 2.518, -3.561], [0.0, 0.0, -3.561], [2.518, 3.777, -2.67], [2.518, 1.259, -2.67], [0.0, 3.777, -2.67], [0.0, 1.259, -2.67], [3.777, 1.259, -1.78], [3.777, 3.777, -1.78], [1.259, 1.259, -1.78], [1.259, 3.777, -1.78], [3.777, 2.518, -0.89], [3.777, 5.036, -0.89], [1.259, 2.518, -0.89], [1.259, 5.036, -0.89], [0.0, 0.0, 0.0], [0.0, 2.518, 0.0], [2.518, 0.0, 0.0], [2.518, 2.518, 0.0], [0.0, 1.259, 0.89], [0.0, 3.777, 0.89], [2.518, 1.259, 0.89], [2.518, 3.777, 0.89], [1.259, 3.777, 1.78], [1.259, 1.259, 1.78], [3.777, 3.777, 1.78], [3.777, 1.259, 1.78], [1.259, 0.0, 2.67], [1.259, 2.518, 2.67], [3.777, 0.0, 2.67], [3.777, 2.518, 2.67], [2.518, 2.518, 3.561], [2.518, 0.0, 3.561], [5.036, 2.518, 3.561], [5.036, 0.0, 3.561], [2.516, 3.791, 4.452], [5.036, 3.79, 4.446], [5.036, 1.244, 4.453], [2.517, 1.246, 4.447], [3.776, 1.244, 5.337], [3.776, 3.788, 5.335], [1.26, 1.246, 5.34], [1.259, 3.788, 5.337], [3.773, 2.516, 6.173], [1.253, 2.518, 6.177], [3.771, 5.034, 6.277], [1.259, 5.033, 6.277], [5.031, 2.51, 7.025], [2.514, 2.522, 7.025], [2.514, 5.03, 7.208], [5.032, -0.001, 7.205], [2.514, 1.355, 8.015], [-0.002, 3.676, 8.014], [2.514, 3.681, 8.022], [-0.006, 1.35, 8.016], [1.251, 1.707, 8.825], [1.256, 3.321, 8.826], [3.777, 3.323, 8.829], [3.772, 1.707, 8.825], [1.256, 1.273, 9.829], [3.784, 3.76, 9.831], [3.768, 1.276, 9.828], [1.248, 3.753, 9.83], [-0.028, 1.216, 12.773], [2.63, 4.975, 13.014], [2.635, 2.508, 13.019], [0.182, 3.737, 13.222], [1.475, 1.222, 15.342], [4.036, 5.011, 15.351], [4.034, 2.471, 15.353], [1.612, 3.74, 15.388], [0.35, 2.49, 17.669], [0.349, 4.997, 17.669], [2.874, 1.222, 17.658], [2.872, 3.741, 17.722], [1.705, 5.008, 20.005], [1.705, 2.479, 20.006], [4.233, 3.742, 20.019], [4.219, 1.225, 19.96]]}, "structure_relaxed_in_r2scan": {"lattice_angstrom": [[5.035, 0.0, 0.0], [0.0, 5.035, 0.0], [0.586, 2.54, 38.597]], "species": ["Ga", "Ga", "Ga", "Ti", "Ti", "Ga", "Ga", "Ga", "H", "H", "H", "H", "C", "C", "C", "C", "C", "C", "C", "C", "C", "C", "C", "C", "C", "C", "C", "C", "C", "C", "C", "C", "C", "C", "C", "C", "C", "C", "C", "C", "C", "C", "C", "C", "C", "C", "C", "C", "C", "C", "C", "C", "C", "C", "C", "C", "C", "C", "C", "C", "C", "C", "C", "C", "C", "C", "C", "C", "C", "C", "C", "C", "C", "C", "C", "C", "C", "C", "C", "C", "C", "C", "C", "C", "C", "C", "C", "C", "C", "C", "C", "C", "C", "C", "C", "C", "C", "C", "C", "C", "H", "H", "H", "H", "Ga", "Ga", "Ga", "Ti", "Ti", "Ga", "Ga", "Ga", "Ga", "Ga", "Ga", "Ti", "Ga", "Ga", "Ga", "Ti"], "cartesian_positions_angstrom": [[4.817, 3.718, -16.27], [2.388, 2.446, -16.249], [2.389, 4.993, -16.245], [4.949, 1.2, -16.237], [1.229, 3.717, -14.107], [3.77, 2.486, -13.912], [3.773, 4.949, -13.906], [1.242, 1.199, -13.594], [2.52, 1.277, -10.731], [2.518, 3.754, -10.73], [5.034, 1.278, -10.731], [5.038, 3.749, -10.732], [5.035, 1.704, -9.722], [2.518, 3.327, -9.721], [2.518, 1.705, -9.724], [5.038, 3.325, -9.722], [3.776, 1.344, -8.915], [3.779, 3.684, -8.913], [1.259, 1.351, -8.913], [1.259, 3.687, -8.912], [1.254, 0.002, -8.108], [3.773, 5.032, -8.105], [3.775, 2.512, -7.922], [1.258, 2.519, -7.919], [2.512, 5.037, -7.179], [5.032, -0.001, -7.179], [2.517, 2.517, -7.069], [5.033, 2.516, -7.07], [2.517, 3.791, -6.234], [2.516, 1.246, -6.23], [5.033, 3.79, -6.232], [5.033, 1.244, -6.232], [1.256, 1.246, -5.34], [3.774, 3.787, -5.342], [1.258, 3.793, -5.344], [3.776, 1.24, -5.34], [1.259, 2.521, -4.457], [3.777, 2.515, -4.456], [1.259, 5.036, -4.446], [3.776, 5.031, -4.446], [2.518, 2.518, -3.561], [2.518, 0.0, -3.561], [0.0, 2.518, -3.561], [0.0, 0.0, -3.561], [2.518, 3.777, -2.67], [2.518, 1.259, -2.67], [0.0, 3.777, -2.67], [0.0, 1.259, -2.67], [3.777, 1.259, -1.78], [3.777, 3.777, -1.78], [1.259, 1.259, -1.78], [1.259, 3.777, -1.78], [3.777, 2.518, -0.89], [3.777, 5.036, -0.89], [1.259, 2.518, -0.89], [1.259, 5.036, -0.89], [0.0, 0.0, 0.0], [0.0, 2.518, 0.0], [2.518, 0.0, 0.0], [2.518, 2.518, 0.0], [0.0, 1.259, 0.89], [0.0, 3.777, 0.89], [2.518, 1.259, 0.89], [2.518, 3.777, 0.89], [1.259, 3.777, 1.78], [1.259, 1.259, 1.78], [3.777, 3.777, 1.78], [3.777, 1.259, 1.78], [1.259, 0.0, 2.67], [1.259, 2.518, 2.67], [3.777, 0.0, 2.67], [3.777, 2.518, 2.67], [2.518, 2.518, 3.561], [2.518, 0.0, 3.561], [5.036, 2.518, 3.561], [5.036, 0.0, 3.561], [2.518, 3.79, 4.45], [5.038, 3.79, 4.453], [5.034, 1.245, 4.45], [2.516, 1.245, 4.451], [3.775, 1.245, 5.34], [3.777, 3.791, 5.341], [1.257, 1.247, 5.34], [1.261, 3.79, 5.344], [3.781, 2.518, 6.178], [1.258, 2.517, 6.182], [3.78, 5.036, 6.29], [1.261, 5.037, 6.288], [5.036, 2.517, 7.035], [2.521, 2.519, 7.027], [2.52, 5.034, 7.216], [5.039, -0.002, 7.216], [2.513, 1.349, 8.018], [0.003, 3.687, 8.027], [2.522, 3.685, 8.024], [-0.005, 1.345, 8.025], [1.256, 1.707, 8.829], [1.262, 3.329, 8.836], [3.78, 3.325, 8.834], [3.77, 1.703, 8.833], [1.252, 1.281, 9.838], [3.78, 3.751, 9.844], [3.772, 1.277, 9.841], [1.263, 3.755, 9.846], [0.175, 1.219, 12.68], [2.659, 4.97, 13.004], [2.663, 2.507, 13.011], [0.166, 3.738, 13.205], [1.491, 1.222, 15.337], [4.049, 5.015, 15.343], [4.05, 2.469, 15.348], [1.62, 3.74, 15.367], [0.323, 2.495, 17.685], [0.322, 4.988, 17.684], [2.832, 1.223, 17.67], [2.851, 3.741, 17.716], [1.677, 5.013, 20.007], [1.677, 2.47, 20.008], [4.212, 3.741, 20.018], [4.18, 1.224, 19.979]]}}], "notes_on_the_results": {"notes": ["at hole barriers under 0.59 eV the Fermi level is inside r²SCAN's own valence band, whose holes may hold the barrier up"]}, "run_times": ["structure search with the learned potential PET-MAD, 2 runs (120 to 124 atoms): 941 to 1,048 s each on 16 vCPUs (AMD EPYC).", "r²SCAN relaxation in our DFT code (120 atoms): 223 s on 16 vCPUs (AMD EPYC).", "r²SCAN single point in our DFT code (120 atoms): 425 s on 16 vCPUs (Intel Xeon)."]}